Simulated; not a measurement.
{"formula": "LaPdSbO6", "space_group": "P312", "property": "elastic stiffness", "method": {"name": "r²SCAN, from the stresses under strains of about 1% with the atoms relaxed, at 0 K", "program": "dft", "known_error": "In our tests of r²SCAN on semiconductors and insulators without moments, the bulk modulus was typically 6% from the measured one (167 crystals), and the shear modulus 4%, mostly too high (57)."}, "notes": ["The constants are the independent ones, in Voigt's notation, with x along a and y in the plane of a and b.", "The first three moduli are a polycrystal's, as Hill's means of Reuss's and Voigt's bounds, and they give the sound speeds and the Debye temperature. The hydrostatic bulk modulus is a single crystal's, in the limit of zero pressure. The minimum conductivity is Cahill's estimate of what vibrations alone would carry in the same solid fully disordered, at high temperature, and isn't the crystal's.", "An elastically stable crystal can still have unstable vibrations.", "The values leave out spin–orbit coupling.", "The remaining notes are on the crystal's structure and ground state.", "In our tests on compounds of Rh, Ir, Pd, Pt or Au with oxygen or a halogen, the gap in r²SCAN was typically 30 to 50% narrower than HSE06's, which may itself be too wide."], "structure": {"cell": {"a": 5.232, "c": 5.237}, "sites": [["La", "1a", 0, 0, 0], ["Pd", "1d", "1/3", "2/3", 0.5], ["Sb", "1f", "2/3", "1/3", 0.5], ["O", "6l", 0.3673, 0.0014, 0.7107]], "relaxed_in": "r²SCAN", "starting_structure": "a calculated one, made by putting other elements into a structure from the Materials Project or the Crystallography Open Database and relaxing it with the learned potential PET-OMat"}, "values": {"bulk_modulus_GPa": 147, "shear_modulus_GPa": 54.9, "young_modulus_GPa": 146, "poisson_ratio": 0.33, "elastically_stable": true, "elastic_constants_GPa": {"C11": 249, "C12": 132, "C13": 105, "C33": 175, "C44": 59.4, "C15": -19.4}, "density_g_per_cm3": 6.19, "hydrostatic_bulk_modulus_GPa": 143, "bulk_modulus_bounds_GPa": [143, 151], "shear_modulus_bounds_GPa": [52.0, 57.7], "universal_anisotropy_index": 0.59, "bulk_over_shear_modulus": 2.68, "young_moduli_along_x_y_z_GPa": [149, 149, 118], "linear_compressibilities_along_x_y_z_per_TPa": [1.57, 1.57, 3.82], "longitudinal_sound_speed_km_per_s": 5.96, "transverse_sound_speed_km_per_s": 2.98, "mean_sound_speed_km_per_s": 3.34, "debye_temperature_K": 415, "minimum_lattice_thermal_conductivity_W_per_m_K": 1.2}, "ground_state": {"method": "r²SCAN", "program": "dft", "energy_above_hull_meV_per_atom": 0, "magnetic_order": "none"}, "run_times": {"this_property": ["r²SCAN relaxation in a fixed cell for the elastic constants, 5 runs (9 atoms, 150 k-points): from 13 s (2 steps) to 42 s (5 steps) on 4 vCPUs (Intel Xeon), summing to 2.5 min."]}}